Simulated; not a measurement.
{"formula": "ZnGa2Se4", "space_group": "I-4", "property": "point defect", "of": {"defect": "Se on Zn's site"}, "method": {"name": "DD-RSH-CAM supercell at one k-point, with the atoms held where r²SCAN left them after a search in PBEsol, and corrected for its size", "program": "VASP 6.6.1, with our DFT code for the band gap and the permittivities, and pydefect 0.10.1 for the correction", "known_error": "This sort of defect wasn't checked systematically, but donors' levels deeper than 0.1 eV were 0.4 eV from measured ones on average, and anion vacancies' 0.2 eV."}, "notes": ["Charges from +4 to −2 were calculated, in a supercell of 56 atoms whose images lie 11.1 Å apart. There, at one mean-value k-point, away from Γ, VASP relaxed 27 defect structures with PBEsol, and then, with r²SCAN, the best at each charge that the defect held. A relaxation stops, often at its first step in the second functional, once it is predicted to gain under 4 meV more in the first or 8 meV in the second, and that gain is counted. One that runs out of steps may have up to 50 meV left. The size correction (after Kumagai and Oba) uses a static permittivity of 9.6 to 10.1 by axis.", "Only the nearest neighbours are listed, so longer bonds may be left out.", "The remaining notes are on the crystal's structure and ground state.", "The gap in r²SCAN is typically 20 to 30% too narrow, by our tests."], "caution": "Some of these results are doubtful; see the notes after them.", "values": {"host_band_gap_eV": 2.99, "stable_charges": [2, 1, 0, -1, -2], "transition_levels": [{"charges": "+2/+1", "above_valence_band_eV": 0.35, "below_conduction_band_eV": 2.64}, {"charges": "+1/0", "above_valence_band_eV": 0.83, "below_conduction_band_eV": 2.16}, {"charges": "0/-1", "above_valence_band_eV": 2.08, "below_conduction_band_eV": 0.91}, {"charges": "-1/-2", "above_valence_band_eV": 2.17, "below_conduction_band_eV": 0.82}]}, "structure": {"cell": {"a": 5.569, "c": 10.929}, "sites": [["Zn", "2a", 0, 0, 0], ["Ga", "2b", 0, 0, 0.5], ["Ga", "2c", 0, 0.5, 0.25], ["Se", "8g", 0.2362, 0.257, 0.6322]], "relaxed_in": "r²SCAN", "starting_structure": "a calculated one from the Materials Project"}, "ground_state": {"method": "r²SCAN", "program": "our DFT code", "energy_above_hull_meV_per_atom": 0, "magnetic_order": "none"}, "notes_on_the_results": {"notes": ["VASP then ran DD-RSH-CAM on five of the defect's structures and on the perfect cell, with the atoms held. Those are the states that were stable in r²SCAN or might become so, and the hybrid hasn't tested any other charge. The valence-band top is the perfect cell's highest level, moved by r²SCAN's step from its k-point to the true top, and the gap of 3.0 eV is DD-RSH-CAM's by our DFT code. DD-RSH-CAM's share of exact exchange falls from 100% at short range to 15% at long range, which is the inverse of the crystal's electronic permittivity, and is half way between at 0.4 Å.", "As the Fermi level rises through the gap, the defect's charge goes from +2 to +1, then 0, then −1, then −2. (+2/+1) lies 0.35 eV above the valence-band top and 2.64 eV below the conduction-band bottom. (+1/0) lies 0.83 eV above the valence-band top and 2.16 eV below the conduction-band bottom. (0/−1) lies 2.08 eV above the valence-band top and 0.91 eV below the conduction-band bottom. (−1/−2) lies 2.17 eV above the valence-band top and 0.82 eV below the conduction-band bottom.", "Counting from the valence-band top, the study from r²SCAN's energies, in HSE06's gap of 2.5 eV, has (+2/+1) at 0.18 eV; (+1/0) at 0.67 eV; (0/−1) at 1.80 eV; (−1/−2) at 1.87 eV. That puts (+2/+1) 2.34 eV, (+1/0) 1.85 eV, (0/−1) 0.71 eV and (−1/−2) 0.65 eV below HSE06's conduction-band bottom.", "At a charge of +2, it has 4 Se at 2.51 to 2.67 Å, where Zn had 4 Se at 2.47 Å. At a charge of +1, with one unpaired electron and 86% of the atoms' spin on two Se, it has 3 Se at 2.53 to 2.61 Å, where Zn had 4 Se at 2.47 Å (of which 1 Se is now 3.10 Å away), and lies 0.6 Å off the site. At a charge of 0, it has 3 Se at 2.51 to 2.62 Å, where Zn had 4 Se at 2.47 Å (of which 1 Se is now 3.45 Å away), and lies 0.9 Å off the site. At a charge of −1, with one unpaired electron and 58% of the atoms' spin on one Se, it has 3 Se at 2.50 to 2.99 Å, where Zn had 4 Se at 2.47 Å (of which 1 Se is now 3.42 Å away), and lies 1.1 Å off the site. At a charge of −2, it has 2 Se at 2.40 to 2.73 Å and 1 Ga at 2.42 Å, where Zn had 4 Se at 2.47 Å (of which 2 Se are now 3.39 to 3.43 Å away), and lies 1.4 Å off the site, and one Se atom has moved 0.9 Å away from the defect's site.", "The charge −1 is stable by only 0.04 eV, which is within this method's error, so it may not be stable at all."]}, "run_times": {"this_property": ["Our DFT code, r²SCAN DFPT permittivity and Born charges with their ground state (7 atoms, 5×5×5 k-mesh, further k-points of its own for the field's response): 19 s on 16 vCPUs (AMD EPYC).", "Our DFT code, RPA@r²SCAN dielectric matrix at one q-point with its ground state (7 atoms, 4 k-points, 707 empty bands, 150 eV screening cutoff): 15 s on 16 vCPUs (AMD EPYC).", "Our DFT code, DD-RSH-CAM single point (7 atoms, 4×4×4 k-mesh): 31 s on 16 vCPUs (AMD EPYC).", "Our DFT code, DD-RSH-CAM's screened stand-in single point with band energies (7 atoms, 4×4×4 k-mesh, bands at 2 k-points): 49 s on 16 vCPUs (AMD EPYC).", "Our DFT code, r²SCAN single point (7 atoms, 4×4×4 k-mesh): 7 s on 4 vCPUs (AMD EPYC).", "Our DFT code, HSE06 single point with band energies (7 atoms, 4×4×4 k-mesh, bands at 2 k-points): 37 s on 16 vCPUs (AMD EPYC).", "Our DFT code, r²SCAN single point with band energies (7 atoms, 128 k-points, bands at 4 k-points): 13 s on 4 vCPUs (AMD EPYC).", "Our DFT code, r²SCAN DFPT Γ-point phonons, permittivity and Born charges with their ground state (7 atoms, 5×5×5 k-mesh, further k-points of its own for the field's response): 41 s on 16 vCPUs (AMD EPYC).", "pydefect, finite-size charge corrections, 29 runs: 2 to 3 s each on 4 vCPUs, summing to 62 s.", "Its runs, timed or not, include those on the perfect crystal, and the semilocal search for the defect's structures."]}}